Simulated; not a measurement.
{"formula": "Cu5SeS2", "space_group": "I4/mmm", "property": "one free layer's structure and bands, and the energy to peel it off the crystal", "method": {"name": "r²SCAN+rVV10", "program": "dft", "known_error": "In our tests its exfoliation energies lay within the wide scatter of measurements for three crystals and 35% under the one measurement for a fourth, and of gapless layers only graphene has been compared, whose work function it put 0.3 eV too low."}, "notes": ["The layer's values leave out spin–orbit coupling.", "The shortest contact between the crystal's layers is S–S.", "The layer was relaxed with about 14 Å of vacuum between its images, keeping its symmetry, and wasn't tested for distortions or unstable vibrations. Its cell is converged to about 0.3% by its stress, with any steps made between relaxations in fixed cells.", "The space group and the ground state are the bulk crystal's, as are the sizes of the errors in the later notes, though their warnings about the method hold for the layer too."], "values": {"exfoliation_energy_meV_per_Å2": 26.5, "exfoliation_energy_meV_per_atom": 47, "layer_band_gap_eV": 0.0, "layer_states_at_fermi_level_per_eV_per_atom": 0.45, "layer_work_function_eV": 5.94, "layer_magnetic_order": "none", "layer_thickness_between_outermost_nuclei_Å": 6.5, "layer_strain_when_freed_percent": -0.6, "layer_spacing_in_the_crystal_Å": 8.79, "shortest_contact_between_layers_Å": 3.56}, "structure": {"free_layer": {"layer_group_in_its_standard_setting": "p4/mmm", "cell": {"a": 3.731, "b": 3.731, "gamma": 90.0}, "columns": ["element", "x", "y", "height_Å"], "atoms": [["Cu", 0.0, 0.5, -2.003], ["Cu", 0.5, 0.0, -2.003], ["Cu", 0.0, 0.0, 0.0], ["Cu", 0.0, 0.5, 2.003], ["Cu", 0.5, 0.0, 2.003], ["Se", 0.5, 0.5, 0.0], ["S", 0.0, 0.0, -3.248], ["S", 0.0, 0.0, 3.248]], "relaxed_in": "r²SCAN+rVV10"}, "bulk_crystal": {"cell": {"a": 3.752, "c": 17.581}, "sites": [["Cu", "2a", 0, 0, 0], ["Cu", "8g", 0, 0.5, 0.1125], ["Se", "2b", 0, 0, 0.5], ["S", "4e", 0, 0, 0.1824]], "relaxed_in": "r²SCAN+rVV10", "starting_structure": "a calculated one from the Alexandria database"}}, "ground_state": {"method": "r²SCAN+rVV10", "program": "dft", "energy_above_hull_meV_per_atom": 139, "magnetic_order": "none"}, "run_times": {"this_property": ["r²SCAN+rVV10 single point, 2 runs (8 atoms, 1,800 k-points): 23 to 61 s each on 16 vCPUs (Intel Xeon).", "r²SCAN+rVV10 single point, 4 runs (8 atoms, 225 k-points, cell with vacuum): from 17 s to 40 s (spin-polarised) on 4 vCPUs (Intel Xeon), summing to 1.9 min.", "r²SCAN+rVV10 relaxation in a fixed cell, 3 runs (8 atoms, 225 k-points, cell with vacuum, 4 steps): 10 to 14 s each on 16 vCPUs (Intel Xeon), summing to 35 s.", "r²SCAN+rVV10 single point with band energies (8 atoms, 225 k-points, bands at 100 k-points, cell with vacuum): 12 s on 16 vCPUs (Intel Xeon).", "Together these used 42 vCPU-minutes."]}}